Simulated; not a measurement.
{"formula": "BaZrS3", "space_group": "Pnma", "property": "the gap and the moments in a hybrid functional", "method": {"name": "a hybrid functional, starting from the crystal as relaxed in r²SCAN+rVV10", "program": "dft", "settings": {"hybrid": "r2SCANh"}, "run_in": "r²SCANh", "as_run": ["The DFT code calculated the crystal as relaxed in r²SCAN+rVV10, with no atom moved, in r²SCANh, which has 10% exact exchange at every range, with the rest of exchange and correlation from r²SCAN."], "in_general": "Bands and any moments are made self-consistent in the hybrid from the ground state's magnetic order, with atoms held and without spin–orbit coupling. The less a crystal screens, the more exact exchange it needs. In our tests against 125 nonmagnetic solids' measured gaps, HSE06 was mostly nearer where PBE0 gave under 5 eV, which averaged 0.5 too wide. PBE0 was nearer above. Beyond 6.5 eV both fell short. The DFT code gives the levels and the moments, and our own scripts find the band edges among them."}, "notes": ["The DFT code calculated the crystal as relaxed in r²SCAN+rVV10, with no atom moved, in r²SCANh, which has 10% exact exchange at every range, with the rest of exchange and correlation from r²SCAN."], "structure": {"cell": {"a": 7.098, "b": 9.993, "c": 7.011}, "sites": [["Ba", "4c", 0.0467, 0.25, 0.4902], ["Zr", "4a", 0, 0, 0], ["S", "4c", 0.4951, 0.25, 0.5633], ["S", "8d", 0.2105, 0.533, 0.7105]], "relaxed_in": "r²SCAN+rVV10", "starting_structure": "a calculated one from the Materials Project"}, "values": {"band_gap_by_r²SCANh_in_eV": 1.87}, "notes_on_the_results": {"notes": ["Band gap (r²SCANh): 1.87 eV, direct, at Γ. r²SCAN+rVV10's own gap is 1.33 eV, and direct."]}, "run_times": {"this_calculation": ["r²SCANh single point with band energies (20 atoms, 32 k-points, bands at 4 k-points): 79 s on 32 vCPUs (AMD EPYC)."]}}